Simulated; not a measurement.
{"formula": "Ag2OF2", "space_group": "C2/m", "property": "vacancy", "of": {"defect": "Ag vacancy", "site": ["Ag", "4i", 0.1722, 0, 0.864], "charge": 0}, "method": {"name": "r²SCAN supercell, relaxed in a fixed cell", "program": "dft", "known_error": "In 25 pure metals the vacancy's energy was 0.3 eV from the measured one on average and up to 1.1 eV off, and five vacancies other than O's in compounds with a gap were 0.2 to 1.1 eV too low; no alloy or metallic compound was checked, and of magnetic compounds only two oxides, whose O vacancies were 0.3 and 0.9 eV too high."}, "notes": ["It is in an antiferromagnetic supercell of 100 atoms that repeats every 11.4 Å.", "In the compound the chemical potential of Ag is at most its element's, and wherever it is lower, the vacancy costs less by as much.", "Only the neutral defect was calculated, though in a crystal with a gap a charged one may cost less.", "An element's sites are numbered in the order in which the structure lists them.", "The remaining notes are on the crystal's structure and ground state.", "Where the moments lie on non-metals, the gap in r²SCAN can be far narrower than a hybrid functional's.", "r²SCAN can choose the wrong magnetic order, or give one to a crystal that really has none."], "caution": "Some of these results are doubtful; see the notes after them.", "values": {"formation_energy_with_its_atom_put_in_its_element_eV": 0.76, "the_same_with_no_atom_moved_eV": 1.12, "element_as": "fcc Ag (space group Fm-3m)", "change_of_net_moment_muB": null}, "structure": {"cell": {"a": 14.534, "b": 3.359, "c": 6.675, "beta": 107.65}, "sites": [["Ag", "4i", 0.1457, 0, 0.3418], ["Ag", "4i", 0.1722, 0, 0.864], ["O", "4i", 0.0021, 0, 0.5951], ["F", "4i", 0.3143, 0, 0.3796], ["F", "4i", 0.3621, 0, 0.9173]], "relaxed_in": "r²SCAN", "starting_structure": "a calculated one from the Alexandria database"}, "ground_state": {"method": "r²SCAN", "program": "dft", "energy_above_hull_meV_per_atom": 63, "magnetic_order": "antiferromagnetic"}, "notes_on_the_results": {"notes": ["Of the sites that DFT relaxed, the cheapest is Ag2.", "Relaxing moves the nearest atoms: 5 F by 0.11 Å outwards on average; 1 O by 0.04 Å inwards.", "It has a net moment of 0.32 μB. This cell's electrons don't divide between the spins in whole numbers, as a lone defect's would, so its moment is unsure. The crystal's gap in r²SCAN is 0.53 eV, and the vacancy leaves 1.0 holes in the valence band or near it.", "Many real oxides, nitrides and halides trap a hole on one or two anions beside a cation's vacancy, and a functional without exact exchange tends to spread it. So such a vacancy's empty levels may lie much deeper in the gap, and nothing here shows that it is a shallow acceptor.", "A learned potential (PET-OMat) gave DFT its first guesses, and found no other low minimum by pushing the atoms around this vacancy. Also relaxed: Ag1 from its first guess, 0.01 eV higher (its largest move is F's 0.33 Å); Ag1 from a pushed guess, 0.11 eV higher (its largest move is Ag's 1.90 Å and its shortest new contact is Ag–F at 2.57 Å).", "The remaining notes are on the crystal's structure and ground state.", "The crystal's relaxation began in space group P-1 with 10 atoms in the primitive cell, and ended within 0.03 Å of the higher symmetry of space group C2/m."]}, "run_times": {"this_property": ["The learned potential PET-OMat, relaxations of a supercell with a vacancy (99 atoms, 2 defect positions): 4.8 min on 16 vCPUs (AMD EPYC).", "r²SCAN relaxation in a fixed cell, 5 runs (8 k-points, spin-polarised): from 2.4 min (100 atoms, 6 steps) to 7.0 min (99 atoms, 15 steps) on 16 vCPUs (AMD EPYC), summing to 19 min.", "r²SCAN single point, 15 runs (spin-polarised): from 11 s (20 atoms, 40 k-points) to 7.9 min (99 atoms, 36 k-points) on 16 vCPUs (AMD EPYC), summing to 38 min.", "Together these used 16 vCPU-hours.", "Its runs, timed or not, include those on the perfect crystal, but not any shared ones behind its element's energy."]}}